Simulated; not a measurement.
{"formula": "ScZnAlGe2", "space_group": "P3m1", "property": "orbital make-up of the electronic states", "method": {"name": "r²SCAN, with Löwdin's projections of the states", "program": "our DFT code", "known_error": "In our tests on 61 crystals, our DFT code and VASP agreed within 0.05 eV on a centre and 1 point on a share nine times in ten, but another choice of orbitals often changes a share by 10 to 60% of itself, and typically moves a centre by 0.1 eV, or by 0.3 for an early metal's d and 0.7 for a metal's p."}, "notes": ["Our DFT code projects the states on free atoms' orbitals, made orthogonal by Löwdin's method, and our own script averages over energy, so counts and shares are approximate.", "A shell's centre is the mean energy of the middle 80% of its filled states, over all its element's atoms, and its marks are the means around their 10% and 90% points. Its count includes its share of the bonds, so a formally empty shell has one too.", "In our tests against measurement (in arXiv:1505.05245 and arXiv:2007.11150), r²SCAN put the d states of Zn and Cd 1.6 to 3.2 eV too high.", "Energies are from the Fermi level, and states are counted down to −17 eV. A shell may have gaps between its marks, so its centre is a mean and needn't be a level. Weight in a distant band can pull a mark far out, and the centre too.", "Densities of states are of both spins, and are converged to about 5%, except beside narrow peaks and in dips. Those at the Fermi level are averaged over about 0.1 eV, so beside a steep edge they take in its tail.", "The rest of the states lies in shells that aren't named, such as most elements' outer s, or in no orbital, as between the atoms. Most metals' empty p shells aren't projected on, so their neighbours' counts and shares take in part of that weight.", "The d shell of Sc is wide enough to take in part of the neighbours' states, so its weight in the filled states and at the Fermi level can be too high."], "structure": {"cell": {"a": 4.075, "c": 6.568}, "sites": [["Sc", "1a", 0, 0, 0], ["Zn", "1b", "1/3", "2/3", 0.3484], ["Al", "1c", "2/3", "1/3", 0.618], ["Ge", "1b", "1/3", "2/3", 0.7539], ["Ge", "1c", "2/3", "1/3", 0.2292]], "relaxed_in": "r²SCAN", "starting_structure": "a guess, made by putting other elements into another crystal's structure, and relaxing or resizing it with learned potentials"}, "values": {"filled_shells": {"Sc 3d": {"electrons_per_atom": 1.8, "centre_eV": -2.63, "lower_mark_eV": -7.0, "upper_mark_eV": -0.9}, "Zn 3d": {"electrons_per_atom": 9.9, "centre_eV": -7.96, "lower_mark_eV": -8.2, "upper_mark_eV": -7.6}, "Al 3p": {"electrons_per_atom": 2.0, "centre_eV": -5.25, "lower_mark_eV": -10.3, "upper_mark_eV": -2.0}, "Ge 4s": {"electrons_per_atom": 1.4, "centre_eV": -9.31, "lower_mark_eV": -11.1, "upper_mark_eV": -4.6}, "Ge 4p": {"electrons_per_atom": 3.5, "centre_eV": -3.25, "lower_mark_eV": -6.3, "upper_mark_eV": -1.3}}, "states_at_the_fermi_level_per_eV_per_atom": 0.17, "mean_states_per_eV_per_atom_in_ranges_from_the_fermi_level": {"−1.5 to 0 eV": 0.22, "−0.3 to 0 eV": 0.096, "0 to 0.3 eV": 0.22, "0 to 1.5 eV": 0.49}, "shares_at_the_fermi_level_percent": {"Sc 3d": 46, "Ge 4p": 24, "Al 3p": 7, "Ge 4s": 3, "Zn 3d": 1, "the rest": 19}, "states_at_the_fermi_level_per_eV_per_atom_of_its_element": {"Sc 3d": 0.39, "Zn 3d": 0.008, "Al 3p": 0.059, "Ge 4s": 0.012, "Ge 4p": 0.1}}, "ground_state": {"method": "r²SCAN", "program": "our DFT code", "energy_above_hull_meV_per_atom": 0, "magnetic_order": "none"}, "notes_on_the_results": {"notes": ["Within 1.5 eV of the Fermi level the density of states, per eV and atom and averaged over about 0.1 eV, is highest (0.89) at +1.35 eV. Within 1.5 eV of the Fermi level it is lowest (0.071) at −0.25 eV."]}, "run_times": {"this_property": ["Our DFT code, r²SCAN single point with density of states (5 atoms, 600 k-points, 3,610-point k-mesh for the density of states): 40 s on 4 vCPUs (AMD EPYC)."]}}